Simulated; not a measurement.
{"formula": "LiB3O5", "space_group": "Pna2_1", "property": "the gap and the moments in HISS, a hybrid with two range separations", "method": {"name": "a middle-range hybrid, starting from the crystal as relaxed in r²SCAN", "program": "dft", "run_in": "HISS", "in_general": "HISS has exact exchange only at middle range (Lucero et al., 2012). Spin–orbit coupling and zero-point motion are left out. Allowing for those, in our tests it usually beat HSE06 in main-group semiconductors above 1.5 eV (tetrahedral ones mostly within 0.3), copper and silver halides, and wide-gap ionic crystals, though there it stays too narrow. Narrower gaps were too wide, and transition-metal oxides' by up to 3 eV. The DFT code gives the levels and the moments, and our own scripts find the band edges among them.", "caveats": ["The authors of HISS fitted its three parameters partly to the band gaps of a small set of solids, and this crystal may have been among them."]}, "notes": ["The DFT code calculated the crystal as relaxed in r²SCAN, with no atom moved, in HISS, which has exact exchange only at middle range, on PBE: at most 36%, where two electrons are 0.8 Å apart, and none where they meet or are far apart."], "values": {"band_gap_by_HISS_in_eV": 9.36, "excess_of_the_least_direct_gap_over_the_band_gap_by_HISS_in_eV": 0}, "structure": {"cell": {"a": 8.384, "b": 7.346, "c": 5.188}, "sites": [["Li", "4a", 0.0826, 0.0684, 0], ["B", "4a", 0.0093, 0.6647, 0.1367], ["B", "4a", 0.1576, 0.7486, 0.7589], ["B", "4a", 0.1949, 0.4422, 0.9405], ["O", "4a", 0.0589, 0.7986, 0.9628], ["O", "4a", 0.0853, 0.5032, 0.141], ["O", "4a", 0.1164, 0.2941, 0.7932], ["O", "4a", 0.1601, 0.8733, 0.5635], ["O", "4a", 0.2405, 0.5901, 0.7595]], "relaxed_in": "r²SCAN", "starting_structure": "a measured one from the Crystallography Open Database"}, "notes_on_the_results": {"notes": ["Band gap (HISS): 9.36 eV, direct, at Γ. r²SCAN's own gap is 7.16 eV, and direct."]}, "run_times": {"this_calculation": ["HISS single point with band energies (36 atoms, 24 k-points, bands at 4 k-points): 73 s on 16 vCPUs (AMD EPYC)."]}}